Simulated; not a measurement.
{"formula": "CoI2·2H2O", "space_group": "P-1", "property": "band gap", "method": {"name": "HSE06, without phonons or spin–orbit coupling, but for the values that name the coupling", "program": "dft", "known_error": "In our tests on 44 magnetic insulators of 3d metals, HSE06 missed the measured gap, mostly an edge of absorption, by 0.7 eV on average, and was usually too wide."}, "notes": ["Whether the gap is direct is judged in the zone of the magnetic cell, which is twice as large as the crystal's primitive cell and folds its bands.", "Excitations within a partly filled d shell can absorb light far below this gap.", "That is with the moments along c, and is only an estimate, since a magnet's band edges may be other states in the two methods.", "The remaining notes are on the crystal's structure and ground state.", "r²SCAN+U+rVV10 can choose the wrong magnetic order, or give one to a crystal that really has none.", "With a U, an order of the d orbitals can distort a crystal far more than it really does."], "values": {"band_gap_eV": 3.1, "gap_type": "direct", "least_direct_gap_eV": 3.1, "band_gap_with_spin_orbit_eV": 3.01, "sizes_of_the_largest_moments_within_atomic_spheres_μB": {"Co": 2.55}}, "structure": {"cell": {"a": 4.055, "b": 5.788, "c": 6.59, "alpha": 97.6, "beta": 105.97, "gamma": 92.75}, "sites": [["Co", "1a", 0, 0, 0], ["O", "2i", 0.0602, 0.7249, 0.168], ["H", "2i", 0.125, 0.3981, 0.8565], ["H", "2i", 0.158, 0.7603, 0.3228], ["I", "2i", 0.3722, 0.7755, 0.7311]], "relaxed_in": "r²SCAN+U+rVV10 (U = 2.3 eV on Co)", "starting_structure": "a guess, made by putting other elements into a known structure and scaling its cell"}, "ground_state": {"method": "r²SCAN+U+rVV10", "program": "dft", "energy_above_hull_meV_per_atom": 5, "band_gap_eV": 2.21, "band_gap_with_spin_orbit_eV": 2.13, "magnetic_order": "antiferromagnetic"}, "notes_on_the_results": {"notes": ["The gap with spin–orbit coupling is HSE06's, less the 0.09 eV that the coupling takes from the gap in r²SCAN+U+rVV10 on this structure.", "The remaining notes are on the crystal's structure and ground state.", "The crystal's relaxation began in space group C2/m with 9 atoms in the primitive cell, and didn't keep that symmetry."]}, "run_times": {"this_property": ["HSE06 single point with band energies (18 atoms, 30 k-points, bands at 7 k-points, spin-polarised): 54 s on 16 vCPUs (Intel Xeon)."]}}